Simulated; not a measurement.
{"formula": "Ca3(BO3)2", "space_group": "R-3c", "property": "point defect", "of": {"defect": "N on O's site"}, "method": {"name": "HSE06 supercell at one k-point, with the atoms held where r²SCAN left them after a search in PBEsol, and corrected for its size", "program": "VASP 6.6.1, with our DFT code for the band gap and the permittivities, and pydefect 0.10.1 for the correction"}, "notes": ["Charges from +3 to −1 were calculated, in a supercell of 88 atoms whose images lie 10.7 Å apart. There, at one mean-value k-point, away from Γ, VASP relaxed 14 defect structures with PBEsol, and then, with r²SCAN, the best at each charge that the defect held. A relaxation stops, often at its first step in the second functional, once it is predicted to gain under 4 meV more in the first or 8 meV in the second, and that gain is counted. One that runs out of steps may have up to 50 meV left. The size correction (after Kumagai and Oba) uses a static permittivity of 9.1 to 12.4 by axis.", "Only the nearest neighbours are listed, so longer bonds may be left out.", "The remaining notes are on the crystal's structure and ground state.", "The gap in r²SCAN is typically 20 to 30% too narrow, by our tests."], "caution": "Some of these results are doubtful; see the notes after them.", "values": {"host_band_gap_eV": 6.75, "stable_charges": [2, 1, 0, -1], "transition_levels": [{"charges": "+2/+1", "above_valence_band_eV": 0.45, "below_conduction_band_eV": 6.31}, {"charges": "+1/0", "above_valence_band_eV": 0.87, "below_conduction_band_eV": 5.89}, {"charges": "0/-1", "above_valence_band_eV": 2.77, "below_conduction_band_eV": 3.98}]}, "structure": {"cell": {"a": 8.624, "c": 11.773}, "sites": [["Ca", "18e", 0.3586, 0, 0.25], ["B", "12c", 0, 0, 0.1174], ["O", "36f", 0.0129, 0.1663, 0.385]], "relaxed_in": "r²SCAN", "starting_structure": "a measured one from the Crystallography Open Database"}, "ground_state": {"method": "r²SCAN", "program": "our DFT code", "energy_above_hull_meV_per_atom": 0, "magnetic_order": "none"}, "notes_on_the_results": {"notes": ["VASP then ran HSE06 on four of the defect's structures and on the perfect cell, with the atoms held. Those are the states that were stable in r²SCAN or might become so, and the hybrid hasn't tested any other charge. The valence-band top is the perfect cell's highest level, moved by r²SCAN's step from its k-point to the true top, and the gap of 6.8 eV is HSE06's by our DFT code.", "As the Fermi level rises through the gap, the defect's charge goes from +2 to +1, then 0, then −1. (+2/+1) lies 0.45 eV above the valence-band top and 6.31 eV below the conduction-band bottom. (+1/0) lies 0.87 eV above the valence-band top and 5.89 eV below the conduction-band bottom. (0/−1) lies 2.77 eV above the valence-band top and 3.98 eV below the conduction-band bottom.", "Counting from the valence-band top, the study from r²SCAN's energies, in the same gap, has (+2/+1) at 0.42 eV; (+1/0) at 0.75 eV; (0/−1) at 2.80 eV.", "At a charge of −1, it has 1 B at 1.40 Å, where O had 1 B at 1.38 Å. At a charge of 0, with one unpaired electron and 75% of the atoms' spin on one N, it has 1 B at 1.43 Å, where O had 1 B at 1.38 Å. At a charge of +1, it has 1 B at 1.40 Å, where O had 1 B at 1.38 Å, and one O atom has moved 0.8 Å towards the defect's site. At a charge of +2, with one unpaired electron and 62% of the atoms' spin on one N, it has 1 B at 1.43 Å and 1 O at 1.49 Å, where O had 1 B at 1.38 Å, and lies 0.4 Å off the site, and one O atom has moved 0.8 Å towards the defect's site.", "At a charge of +2, HSE06 leaves a force of 0.9 eV/Å, net of any in the perfect cell, on an atom, so that state might gain up to some tenths of an eV by relaxing.", "In the study in r²SCAN, the last hole at a charge of +2 and +1 is bound hardly more deeply, if at all, than one that traps itself in the perfect crystal, which gains 0.70 eV with its self-interaction avoided. So it may belong or pass to the host, and those charges may not be stable. HSE06 often makes so wide a gap too narrow, by a few tenths of an eV or, in the widest, by over 2 eV, so levels may lie further from one edge or both than is given, and one just inside the true gap may be missed.", "The remaining notes are on the crystal's structure and ground state.", "Learned potentials relaxed some other structures of this formula and put them higher, and DFT didn't calculate them, so one may still be lower."], "on_the_method": {"known_error": "Only two deep acceptors' levels were checked, which were 0.06 and 0.13 eV deeper than measured."}}, "run_times": {"this_property": ["Our DFT code, r²SCAN single point (22 atoms, 50 k-points): 4 s on 4 vCPUs (AMD EPYC 9R45).", "Our DFT code, HSE06 single point with band energies (22 atoms, 3×3×3 k-mesh, bands at 1 k-point): 49 s on 16 vCPUs (AMD EPYC).", "Our DFT code, r²SCAN single point with band energies (22 atoms, 108 k-points, bands at 4 k-points): 10 s on 4 vCPUs (AMD EPYC).", "Our DFT code, r²SCAN DFPT Γ-point phonons, permittivity and Born charges with their ground state (22 atoms, 50 k-points, further k-points of its own for the field's response): 35 s on 16 vCPUs (AMD EPYC).", "pydefect, finite-size charge corrections, 17 runs: 2 to 3 s each on 4 vCPUs, summing to 41 s.", "Its runs, timed or not, include those on the perfect crystal, and the semilocal search for the defect's structures."]}}